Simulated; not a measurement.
{"step": "HCO* → CO* + H*", "face": "CoAl(110)", "about": "Part of a network of reactions for the thermal atomic layer deposition of CoAl on itself. The slab was cut from the crystal at rev-vdW-DF2's lattice (a = 2.839 Å), and is 6.2 Å thick, with its lowest 50% of atoms held and Al and Co outermost. It's the face that NiAl and RhAl have lowest in rev-vdW-DF2, and its surface energy is 5% above that of CoAl's own lowest, (210), at the middle of the film's range of chemical potentials. In rev-vdW-DF2's tests of this slab with Cl, CO and an adatom, a finer k-mesh than the energies' moved an energy of adsorption by up to 0.02 eV (0.8%), a wider cell (where the site was the same) by 0.006 eV (0.3%), and more held layers by 0.04 eV (1.9%), where the percentages are of those energies' mean size. The clean slab has no moment in rev-vdW-DF2, but r²SCAN+rVV10 has a magnetic state that is 41 meV an atom lower, which isn't used.", "method": "Plane-wave PAW DFT in our DFT code. rev-vdW-DF2 made the structures and vibrations, from starts that learned potentials proposed, and r²SCAN+rVV10, optB88-vdW and RPBE are single points on those structures. optB88-vdW is close kin to rev-vdW-DF2, so their agreement shows little, and RPBE has no dispersion, so it binds large fragments too weakly. A star marks what is adsorbed. Each fragment is alone in its cell on a clean face, where a film that grows is crowded and rough. Energies are electronic, with no zero-point energy unless they say so. The slab is Al32Co32, with its lowest 32 atoms held, in a cell of 0.91 nm² by 22.5 Å, with a dipole correction. Its k-mesh is 2×2 shifted for structures and 3×3 shifted for energies, which are extrapolated from a Gaussian smearing of 0.2 eV. Each energy had a search for lower electronic states. rev-vdW-DF2's also tested for a magnet, and the other methods have spin only where it found one. Wavenumbers are with the slab held still, so by the reduced mass the stretch of a bond to one of its atoms is too low, by up to about half where that atom is much the lighter. Reactants and products are each at their lowest found, and apart, from runs that aren't among those timed here. Atoms count as bonded within 1.22 times the sum of their covalent radii plus 0.1 Å, and hollows of different stacking aren't told apart.", "search": "The learned potential PET-MAD began 18 scans and 40 guesses with the bonds half made, and refined the lowest, which it also tried at 24 other places. Another learned potential climbed from 32 copies of the lowest tops. DFT tried 3 of the lowest paths, and a lower one may exist. Moves between sites and conformers are taken to be faster than the step. One calculator jumped between all these structures, which is the likely cause of any warning on its trajectory's energy.", "known_errors": ["Against 15 barriers of small molecules on Ru, Rh, Ir and NiAl, derived from measurements (three are those of functionals that match molecular beams, one of them RPBE), the mean absolute error was 0.41 eV (46% of the mean size) in rev-vdW-DF2, 0.50 (55%) in r²SCAN+rVV10, 0.35 (39%) in optB88-vdW and 0.16 (18%) in RPBE. On average rev-vdW-DF2 put the 7 from the gas 0.56 eV (77%) too low, the 5 splittings on the surface 0.29 eV (31%) too low and the 3 recombinations 0.28 eV (22%) too high. In rev-vdW-DF2, 29 differences between them of over 0.2 eV (0.87 on average) were 58% off, and 86% had the right sign. So rev-vdW-DF2 missed our pass mark (0.2 eV and 25%, with differences under 50% off and 85% right in sign). RPBE met it. Trends between faces are barely tested. No measured case had a halogen, a precursor or a large ligand, or was on Mo or a silicide.", "A random 162 steps were searched again on PET-MAD alone, about three times as hard and from another seed. In rev-vdW-DF2 its top was over 0.1 eV lower (about 14% of a typical barrier) in 24, and that much higher in 11. Only 10 of the lower ones were converged saddles that lead to the products, and those were at most 0.5 eV lower.", "As a test of the program alone, VASP made r²SCAN+rVV10 single points on the same structures for 1099 steps of smaller fragments without spin. Its barriers differed from our DFT code's by a mean 0.004 eV (0.6% of their mean size), and by at most 0.03."], "outcome": "The top is a saddle that was converged on DFT's forces, with a negative curvature along its mode. DFT relaxations from its two sides gave the structures before and after it. Those could stop at 0.05 eV/Å, so either may be a shelf and no true minimum. The saddle's mode hardly changes the reacting C–H distance, so it's mainly another motion, such as a turn, a slide or an approach to the slab.", "top_above_the_reactants_eV": {"rev-vdW-DF2": 0.62, "r²SCAN+rVV10": 0.78, "optB88-vdW": 0.62, "RPBE": 0.56, "range": "0.22 eV, 34% of their mean size (0.16 eV without RPBE)"}, "reaction_energy_eV": {"rev-vdW-DF2": -1.13, "r²SCAN+rVV10": -1.18, "optB88-vdW": -1.1, "RPBE": -1.38, "range": "0.28 eV, 23% of their mean size (0.08 eV without RPBE)", "signs": "agree"}, "rates": {"about": "By transition-state theory, at kT/h over the highest in free energy of the top and the two sides, with no tunnelling, diffusion or count of equivalent paths. Where two fragments meet, a constant is per site, and is to be multiplied by both coverages. The adsorbate's atoms vibrate harmonically on a rigid slab, with imaginary modes and those under 50 cm⁻¹ raised to that, which understates the entropy of what is loosely bound.", "°C": [200, 300, 400], "forward": {"rev-vdW-DF2_zero_point_change_to_the_top_eV": -0.08, "rev-vdW-DF2_prefactor_over_the_top_at_300_°C_per_s": "1.4e+13", "log10_rate_constant_per_s": {"rev-vdW-DF2": [7.3, 8.4, 9.1], "r²SCAN+rVV10": [5.6, 6.9, 7.9], "optB88-vdW": [7.3, 8.3, 9.1], "RPBE": [7.9, 8.9, 9.5], "range": [2.3, 2.0, 1.6], "range_without_RPBE": [1.7, 1.5, 1.2]}}, "backward": {"rev-vdW-DF2_zero_point_change_to_the_top_eV": 0.03, "rev-vdW-DF2_prefactor_over_the_top_at_300_°C_per_s": "1.0e+12", "log10_rate_constant_per_s": {"rev-vdW-DF2": [-6.9, -3.6, -1.3], "r²SCAN+rVV10": [-9.3, -5.5, -2.9], "optB88-vdW": [-6.6, -3.4, -1.1], "RPBE": [-9.0, -5.3, -2.8], "range": [2.7, 2.1, 1.8], "range_without_RPBE": [2.7, 2.1, 1.8]}}}, "in_rev-vdW-DF2": {"apart": {"HCO*": "C to 2 Al and 2 Co; O to 1 Al and 1 Co", "CO*": "C to 1 Co", "H*": "H to 2 Co"}, "along_the_path": {"before": {"eV_against_the_top_on_the_structures_mesh": -0.59, "parting_C1–H2_Å": 1.11, "bonded": "C to 2 Al and 2 Co; O to 1 Al and 1 Co"}, "top": {"eV_against_the_top_on_the_structures_mesh": 0.0, "parting_C1–H2_Å": 1.15, "bonded": "C to 1 Al and 2 Co; O to 1 Al"}, "after": {"eV_against_the_top_on_the_structures_mesh": -1.51, "parting_C1–H2_Å": 2.87, "bonded": "C to 2 Al and 2 Co; H to 2 Co"}}, "at_the_top": {"bonds_to_the_slab_Å": {"C1–Co(s)": [1.9, 1.99], "C1–Al(s)": [2.19], "O3–Al(s)": [1.89]}, "own_bonds_Å": {"C1–H2": 1.15, "C1–O3": 1.32}, "bader_charge_e": -1.01, "bader_charges_e": {"C1": 0.16, "H2": 0.03, "O3": -1.2}, "work_function_eV": {"clean": 5.0, "with_it": 5.16}, "d_band_centre_of_the_bonded_atoms_when_clean_eV": -0.72, "largest_move_of_a_slab_atom_Å": 0.29, "wavenumbers_cm-1": "476i 169 224 298 373 580 1128 1182 2466", "structure_Å": "C1 0.00 0.00 1.27; H2 1.02 0.15 1.77; O3 -0.98 0.61 1.90; Al(s) -1.53 1.11 0.16; Co(s) 1.11 0.90 -0.11; Co(s) -0.41 -1.25 -0.10"}}, "run_times": ["a search for a fragment's poses with the learned potential PET-MAD (67 atoms): 162 s on 16 vCPUs (AMD EPYC).", "a search for a step's saddles with the learned potential PET-MAD (67 atoms): 1,044 s on 16 vCPUs (AMD EPYC).", "rev-vdW-DF2 search for a saddle and its ends in our DFT code, with the learned potential PET-MAD choosing the steps (67 atoms): 668 s on 16 vCPUs (AMD EPYC).", "rev-vdW-DF2 relaxation of a slab in our DFT code (64 atoms): 17 s on 16 vCPUs (AMD EPYC).", "rev-vdW-DF2 single point on a slab in our DFT code, with a search for lower electronic states, 3 runs (64 to 67 atoms): 11 to 498 s each on 16 vCPUs (AMD EPYC).", "r²SCAN+rVV10 single point on a slab in our DFT code, with a search for lower electronic states, 2 runs (64 to 67 atoms): 62 to 101 s each on 16 vCPUs (AMD EPYC).", "optB88-vdW single point on a slab in our DFT code, with a search for lower electronic states, 2 runs (64 to 67 atoms): 23 to 43 s each on 16 vCPUs (AMD EPYC).", "RPBE single point on a slab in our DFT code, with a search for lower electronic states, 2 runs (64 to 67 atoms): 15 to 33 s each on 16 vCPUs (AMD EPYC).", "searches for saddles and their ends with a learned potential, and not DFT (67 atoms): 6 s on one shared H100.", "rev-vdW-DF2 force constants of an adsorbate by finite differences in our DFT code (67 atoms): 215 s on 16 vCPUs (AMD EPYC)."]}